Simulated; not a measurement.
{"formula": "Rb2Li2HfS4", "space_group": "C2/m", "property": "effective masses", "method": {"name": "r²SCAN without spin–orbit coupling or phonons, as the bare bands' conductivity masses, averaged over each edge's carriers at 300 K", "program": "The DFT code and BoltzTraP2 26.3.1", "known_error": "In our tests against HSE06 with spin–orbit coupling, r²SCAN's mean masses were 8% off for the electrons of 12 semiconductors and 13% off for the holes of nine, which were mostly too light."}, "notes": ["A carrier's mass is the harmonic mean over directions.", "The distance to the next band is the least at one k-point, among the states within 0.1 eV of the edge.", "Values are capped at 50 mₑ. A heavier mass is only rough, and the interpolation's noise can make it far too light.", "Coordinates of k are in the reciprocal axes of the conventional cell.", "The remaining notes are on the crystal's structure and ground state.", "The gap in r²SCAN is typically 20 to 30% too narrow, by our tests."], "values": {"electron_mass_mₑ": 0.6, "electron_masses_by_direction_mₑ": {"along b": 0.26, "along c": 0.91, "normal to the bc plane": "over 50"}, "electron_density_of_states_mass_mₑ": 1.9, "effective_density_of_conduction_states_at_300_K_per_cm3": 6.7e+19, "conduction_bottom_at": "zone-boundary point k = (1, 0, 0)", "distance_to_the_next_conduction_band_eV": 1.47, "hole_mass_mₑ": 0.94, "hole_masses_by_direction_mₑ": {"along b": 0.4, "along a": 1.5, "normal to the ab plane": "over 50"}, "hole_density_of_states_mass_mₑ": 2.2, "effective_density_of_valence_states_at_300_K_per_cm3": 8.1e+19, "valence_top_at": "Γ", "distance_to_the_next_valence_band_eV": 0.07}, "structure": {"cell": {"a": 14.504, "b": 3.902, "c": 7.621, "beta": 109.28}, "sites": [["Rb", "4i", 0.1378, 0, 0.5607], ["Li", "4i", 0.3199, 0, 0.0172], ["Hf", "2a", 0, 0, 0], ["S", "4i", 0.1856, 0, 0.1572], ["S", "4i", 0.4847, 0, 0.217]], "relaxed_in": "r²SCAN", "starting_structure": "a calculated one from the Alexandria database"}, "ground_state": {"method": "r²SCAN", "program": "dft", "energy_above_hull_meV_per_atom": 9, "magnetic_order": "none"}, "notes_on_the_results": {"notes": ["The conduction band comes within 0.02 eV of its bottom at Γ too.", "Electrons, whose edge lies at the zone-boundary point k = (1, 0, 0): 0.26 mₑ along b, 0.91 along c and 1600 normal to the bc plane, with a harmonic mean of 0.60. Their band comes within 0.02 eV of that edge at Γ, where the gap counts as direct. Their density-of-states mass, with all bands and valleys, is 1.93 mₑ. At the edge's own wavevector, the next band lies 1.75 eV higher. Among the states within 0.1 eV of the edge, that vertical distance falls to about 1.47 eV.", "Holes, whose edge lies at Γ: 0.40 mₑ along b, 1.47 along a and 63 normal to the ab plane, with a harmonic mean of 0.94. Their density-of-states mass, with all bands and valleys, is 2.19 mₑ. At the edge's own wavevector, the next band lies 0.15 eV lower. Among the states within 0.1 eV of the edge, that vertical distance falls to about 0.07 eV."]}, "run_times": {"this_property": ["r²SCAN single point with band energies (9 atoms, 60 k-points, bands at 86 k-points): 11 s on 4 vCPUs (AMD EPYC).", "r²SCAN single point with band energies, 4 runs (9 atoms, 60 k-points): from 5 s (bands at 245 k-points) to 9 s (bands at 320 k-points) on 16 vCPUs (AMD EPYC), summing to 28 s.", "BoltzTraP2, band interpolation and Boltzmann transport (9 atoms, 4 bands, 552 irreducible k-points): 8 s on 4 vCPUs (AMD EPYC).", "Together these used 8.7 vCPU-minutes."]}}